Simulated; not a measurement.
{"formula": "NaSbCl2F4", "space_group": "P4_2/m", "property": "band gap", "method": {"name": "HSE06, without phonons or spin–orbit coupling, but for the values that name the coupling", "program": "dft"}, "notes": ["The change that spin–orbit coupling makes to the gap is from HSE06 made self-consistent with it."], "values": {"band_gap_eV": 5.09, "gap_type": "indirect", "valence_top_at": "A", "conduction_bottom_at": "Γ", "least_direct_gap_eV": 5.27, "least_direct_gap_at": "Γ", "band_gap_with_spin_orbit_eV": 5.08, "least_direct_gap_with_spin_orbit_eV": 5.26}, "structure": {"cell": {"a": 5.763, "c": 9.646}, "sites": [["Na", "2e", 0, 0, 0.25], ["Sb", "2c", 0, 0.5, 0], ["Cl", "4j", 0.3011, 0.2312, 0], ["F", "8k", 0.149, 0.6813, 0.1412]], "relaxed_in": "r²SCAN", "starting_structure": "a calculated one, made by putting other elements into a structure from the Materials Project or the Crystallography Open Database and relaxing it with the learned potential PET-OMat"}, "ground_state": {"method": "r²SCAN", "program": "dft", "energy_above_hull_meV_per_atom": 14, "band_gap_eV": 4.13, "band_gap_with_spin_orbit_eV": 4.12, "magnetic_order": "none"}, "notes_on_the_results": {"on_the_method": {"known_error": "In our tests on ten ionic halides to which it gave 4 to 6 eV, HSE06 was 1.1 to 2.6 eV narrower than the measured band gap."}}, "run_times": {"this_property": ["HSE06 single point with band energies, 2 runs (16 atoms, 18 k-points): 10 s (bands at 2 k-points) and 13 s (bands at 4 k-points) on 16 vCPUs (AMD EPYC).", "HSE06+SOC single point with band energies (16 atoms, 18 k-points, bands at 2 k-points): 53 s on 16 vCPUs (AMD EPYC).", "Together these used 20 vCPU-minutes."]}}